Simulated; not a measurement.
{"formula": "Cs2CaHgCl6", "space_group": "Fm-3m", "property": "band gap", "method": {"name": "HSE06, without phonons or spin–orbit coupling, but for the values that name the coupling", "program": "dft"}, "notes": ["The change that spin–orbit coupling makes to the gap is from HSE06 made self-consistent with it."], "structure": {"cell": {"a": 10.654}, "sites": [["Cs", "8c", 0.25, 0.25, 0.25], ["Ca", "4a", 0, 0, 0], ["Hg", "4b", 0.5, 0.5, 0.5], ["Cl", "24e", 0.2516, 0, 0]], "relaxed_in": "r²SCAN+rVV10", "starting_structure": "a calculated one from the Alexandria database"}, "values": {"band_gap_eV": 4.05, "gap_type": "indirect", "valence_top_at": "L", "conduction_bottom_at": "Γ", "least_direct_gap_eV": 4.33, "least_direct_gap_at": "Γ", "band_gap_with_spin_orbit_eV": 4.0, "least_direct_gap_with_spin_orbit_eV": 4.3}, "ground_state": {"method": "r²SCAN+rVV10", "program": "dft", "energy_above_hull_meV_per_atom": 15, "band_gap_eV": 3.22, "band_gap_with_spin_orbit_eV": 3.18, "magnetic_order": "none"}, "notes_on_the_results": {"on_the_method": {"known_error": "In our tests on ten ionic halides to which it gave 4 to 6 eV, HSE06 was 1.1 to 2.6 eV narrower than the measured band gap."}}, "run_times": {"this_property": ["HSE06 single point with band energies, 2 runs (10 atoms, 16 k-points): 12 s (bands at 1 k-point) and 19 s (bands at 2 k-points) on 16 vCPUs (Intel Xeon).", "HSE06+SOC single point with band energies (10 atoms, 16 k-points, bands at 1 k-point): 79 s on 16 vCPUs (Intel Xeon).", "Together these used 29 vCPU-minutes."]}}